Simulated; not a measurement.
{"formula": "CsInPuSe3", "space_group": "P2_1/m", "property": "magnetic ground state among collinear orders", "method": {"name": "r²SCAN+rVV10", "program": "dft", "known_error": "On compounds of Ce, Yb and the actinides in our tests, it told rightly whether a magnet has a net moment or is an antiferromagnet in 29 of 41, and gave moments to 30 of 43 that have no magnetic order."}, "notes": ["The moments are spins alone, and a site's is that within a sphere whose radius is about 0.4 of its atom's shortest bond.", "A label such as Se1 counts that element's sites, in the structure's order.", "The values with spin–orbit coupling rest on a further run, with no atom moved and the spins started along c. All the others leave it out. A small change in an actinide's spin doesn't show that the coupling matters little.", "The polarisation is averaged over about 0.1 eV.", "A partly filled 5f shell has several states in r²SCAN, and a calculation can end in one that is up to 0.1 eV per atom above the lowest, with another gap and another ranking of the magnetic orders.", "The moments on plutonium are the spins alone, without the orbital moment, which opposes the spin and is usually as large or larger. The real moments on plutonium, and their order, may be quite different, or they may vanish. With five 5f electrons plutonium's real moment is about 1 μB at most, and with six it is zero, so a larger spin here doesn't mean a larger real moment.", "r²SCAN puts the filled 5f levels of plutonium too high and the empty ones too low, which can close a gap, and then makes its magnetic order and spin polarisation unreliable.", "r²SCAN+rVV10 can give a metal moments that are too large, or that the real one lacks, and can choose the wrong order."], "caution": "Some of these results are doubtful; see the notes after them.", "structure": {"cell": {"a": 9.164, "b": 4.081, "c": 11.488, "beta": 107.7}, "sites": [["Cs", "2e", 0.2416, 0.25, 0.2845], ["In", "2e", 0.1214, 0.25, 0.5723], ["Pu", "2e", 0.6511, 0.25, 0.1519], ["Se", "2e", 0.1116, 0.25, 0.8015], ["Se", "2e", 0.5808, 0.25, 0.8917], ["Se", "2e", 0.6701, 0.25, 0.41]], "relaxed_in": "r²SCAN+rVV10", "starting_structure": "a calculated one from the Alexandria database"}, "values": {"magnetic_order": "ferromagnetic", "kind_of_order_is_decided_in_this_method": false, "net_moment_μB_per_formula_unit": 4.65, "magnetisation_T": 0.26, "site_moments_μB": {"Pu": 4.64, "Se1": -0.07, "Se2": -0.11, "Se3": -0.05}, "spin_polarisation_at_fermi_level_percent": 87, "with_spin_orbit": {"sizes_of_spin_moments_μB": {"Pu": 4.41}, "net_spin_moment_μB_per_formula_unit": 4.48}, "without_it_on_the_same_k_points": {"sizes_of_spin_moments_μB": {"Pu": 4.63}, "net_spin_moment_μB_per_formula_unit": 4.63}, "list_of_orders": [{"order": "spins opposed in none of the Pu–Pu pairs at 4.08 Å, none at 4.26 Å, none at 8.42 Å and all at 8.83 Å", "energy_meV_per_magnetic_atom": -0.9}, {"order": "spins opposed in none of the Pu–Pu pairs at 4.08 Å, none at 4.26 Å, all at 8.42 Å and all at 8.83 Å", "energy_meV_per_magnetic_atom": -0.6}, {"order": "parallel spins", "energy_meV_per_magnetic_atom": 0}, {"order": "spins opposed in none of the Pu–Pu pairs at 4.08 Å, none at 4.26 Å, all at 8.42 Å and none at 8.83 Å", "energy_meV_per_magnetic_atom": 0.2}, {"order": "spins opposed in all of the Pu–Pu pairs at 4.08 Å, half at 4.26 Å, half at 8.42 Å and half at 8.83 Å", "energy_meV_per_magnetic_atom": 32}]}, "ground_state": {"method": "r²SCAN+rVV10", "program": "dft", "energy_above_hull_meV_per_atom": 77}, "notes_on_the_results": {"notes": ["By their coarse meshes of k-points, the list's energies can be several meV off.", "The magnetic order is undecided, since the lowest states are too close to rank with confidence. One of them has opposed spins and no net moment, and the values are for another.", "This is the lowest state found from ten collinear starts. The list's distances and energies, per Pu, are from rougher runs with fewer k-points, on the structure relaxed from parallel spins. With the full k-points, and relaxed only where that promised a gain, the best other state lies 0.3 meV per Pu higher. The list leaves out further states, from +13.1 up."]}}